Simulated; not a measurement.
{"formula": "RbPa2SbS8", "space_group": "Cm", "property": "relaxed structure and formation energy", "method": {"name": "r²SCAN+rVV10", "program": "dft", "known_error": "On compounds of Pa to Cm in our tests, with or without rVV10, it missed over 50 measured formation enthalpies by 0.07 to 0.08 eV per atom and 147 volumes by 2.2% on average. Its competing phases and elements may have used any of our builds. Put on one zero, their energies agreed within 0.13 meV per atom in nine of ten, but about one magnetic run in fifty ended in another state."}, "notes": ["A learned potential took the relaxation's first steps, and DFT finished it. No distortion of lower symmetry was looked for, except any that an order of spins or orbitals brings, so the crystal may be unstable against one.", "The values with spin–orbit coupling rest on a further run, with no atom moved. All the others leave it out. With Pa to Cm we haven't tested the coupling's effect on the formation energy against measurement, and it can differ much between functionals and between programs.", "The hull is built from a list of measured and predicted phases of these elements, in the same method. Most of those were relaxed by a learned potential and then loosely by DFT, which in a few left the potential's cell as it was.", "In our tests the cohesive energies of Th to Cm missed by up to 1 eV per atom.", "A label such as S1 counts that element's sites, in the structure's order.", "Our list of phases has no other structure of this formula, so none was compared.", "Few compounds of Pa have been made, so a missing competing phase is likelier than usual.", "Protactinium has no stable isotope, so this crystal is radioactive.", "Without spin–orbit coupling, a narrow gap in r²SCAN+rVV10 of a compound of Sb, Te, Hg or Tl can be too wide as well as too narrow.", "With spin–orbit coupling a gap in r²SCAN+rVV10 is usually too narrow, so it needn't be nearer the real one than the gap without."], "values": {"formation_energy_eV_per_atom": -1.335, "energy_above_hull_meV_per_atom": 2, "cohesive_energy_eV_per_atom": 4.83, "band_gap_eV": 1.13, "gap_is_direct": false, "least_direct_gap_eV": 1.15, "density_g_per_cm3": 5.07, "volume_Å3_per_atom": 25.26, "magnetic_order": "none", "formation_energy_with_spin_orbit_eV_per_atom": -1.342, "band_gap_with_spin_orbit_eV": 0.95, "least_direct_gap_with_spin_orbit_eV": 0.97, "dimensions_of_bonding": 3, "is_polar": true, "nearest_neighbours_Å": {"S–S": 2.2, "Sb–S": 2.43, "Pa–S": 2.64, "Rb–S": 3.25}, "neighbours": {"Rb": "8 S at 3.25 to 3.30 Å", "Pa": "8 S at 2.64 to 2.87 Å", "Sb": "4 S (1 at 2.43, 1 at 2.44 and 2 at 2.68 Å) [SbS₄, all to one side, with angles of 83, 84, 106 and 159°]", "S1, S2 and S5": "1 Sb at 2.43 to 2.68 Å, 2 Pa at 2.73 to 2.87 Å and 1 Rb at 3.25 to 3.29 Å", "S3": "2 Pa at 2.64 and 2.67 Å, 1 S at 2.71 Å and 1 Rb at 3.27 Å", "S4": "2 S at 2.20 and 2.71 Å, 2 Pa at 2.83 and 2.86 Å and 1 Rb at 3.30 Å"}, "shortest_distances_of_other_pairs_Å": {"Pa–Pa": 3.9}, "lowest_mixture_of_other_formulas": [{"formula": "Pa2S5", "space_group": "C2/c", "share_of_atoms": 0.35, "formation_energy_eV_per_atom": -1.776, "structure_is_from": "Alexandria"}, {"formula": "RbPaS3", "space_group": "Pm-3m", "share_of_atoms": 0.333, "formation_energy_eV_per_atom": -1.804, "structure_is_from": "OQMD"}, {"formula": "RbSb5S8", "space_group": "Pc", "share_of_atoms": 0.233, "formation_energy_eV_per_atom": -0.49, "structure_is_by_analogy": true}, {"formula": "S", "share_of_atoms": 0.083}], "energy_above_that_mixture_meV_per_atom": 2}, "structure": {"cell": {"a": 7.801, "b": 10.847, "c": 7.452, "beta": 105.94}, "sites": [["Rb", "2a", 0, 0, 0], ["Pa", "4b", 0.1162, 0.2501, 0.5016], ["Sb", "2a", 0.4534, 0, 0.8379], ["S", "2a", 0.1516, 0, 0.6306], ["S", "2a", 0.649, 0, 0.6344], ["S", "4b", 0.316, 0.149, 0.3024], ["S", "4b", 0.3155, 0.3988, 0.3208], ["S", "4b", 0.436, 0.2424, 0.7682]], "relaxed_in": "r²SCAN+rVV10", "before_relaxation": {"source": "a guess, made by putting other elements into another crystal's structure, and relaxing or resizing it with learned potentials", "space_group": "Cm", "cell": {"a": 7.849, "b": 10.902, "c": 7.659, "beta": 105.06}, "sites": [["Rb", "2a", 0, 0, 0], ["Pa", "4b", 0.1154, 0.2506, 0.4996], ["Sb", "2a", 0.4492, 0, 0.8278], ["S", "2a", 0.1519, 0, 0.6292], ["S", "2a", 0.6474, 0, 0.6317], ["S", "4b", 0.3179, 0.1494, 0.3083], ["S", "4b", 0.3195, 0.399, 0.3256], ["S", "4b", 0.4314, 0.2415, 0.7596]]}}, "notes_on_the_results": {"notes": ["Through its 8 S, Pa shares faces with 2 Pa, edges with 2 Sb, and corners with 2 Pa. Through its 4 S, Sb shares edges with 4 Pa. That count leaves out Rb.", "The formation energy is relative to bcc Rb, tetragonal Pa, rhombohedral Sb and orthorhombic S₈.", "The relaxed crystal is itself among the listed phases, one built by analogy with a form of RbU₂SbS₈.", "No moments survive from a start with parallel spins.", "The band gap is indirect, from a point near k = (0, 0.5, 0) to a point near k = (0.26, 0.78, −0.37). The least direct gap lies at a point near k = (0, 0.5, 0). Here k is in the reciprocal axes of the conventional cell."]}, "run_times": {"relaxation_and_ground_state": ["The learned potential PET-MAD, first guess at the structure, which DFT may not use (12 atoms): 17 s on 4 vCPUs (Intel Xeon).", "r²SCAN+rVV10 single point, 2 runs (12 atoms): 15 s (3×3×3 k-mesh) and 35 s (30 k-points, spin-polarised) on 4 vCPUs (Intel Xeon).", "r²SCAN+rVV10 single point (12 atoms, 128 k-points): 10 s on 16 vCPUs (Intel Xeon).", "r²SCAN+rVV10 relaxation (12 atoms, 30 k-points, 9 steps): 16 s on 16 vCPUs (Intel Xeon).", "r²SCAN+rVV10 single point with band energies, 2 runs (12 atoms, 36 k-points): 14 s (bands at 78 k-points) and 22 s (bands at 87 k-points) on 16 vCPUs (Intel Xeon).", "r²SCAN+rVV10 single point with band energies (12 atoms, 36 k-points, bands at 17 k-points): 25 s on 4 vCPUs (Intel Xeon).", "r²SCAN+rVV10+SOC single point with band energies, 2 runs (12 atoms, 3×3×3 k-mesh): 12 s (with a search for the band edges over many further k-points) and 16 s (bands at 15 k-points) on 16 vCPUs (Intel Xeon).", "Together these used 30 vCPU-minutes."]}}